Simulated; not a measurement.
{"formula": "Mn2TiO4", "space_group": "P4_322", "property": "magnetic ordering temperature, exchange couplings and magnons", "method": {"name": "r²SCAN linear response, with a classical Monte Carlo", "program": "The DFT code and UppASD 6.0.2"}, "notes": ["These values belong to the calculated collinear order, which may well not be the real one, and another order would have others.", "The spins are turned slightly, with all the electrons free to relax, and the energy is mapped on E = −Σ J e·e over pairs of unit vectors, so a positive J favours parallel spins.", "The response leaves out the U with which the crystal was relaxed.", "The model leaves out anisotropy, which can hold a collinear order against a small gain.", "The Curie–Weiss temperature is much rougher than an ordering temperature, and can have the wrong sign where couplings compete.", "A coupling's neighbours are the number of such pairs that an atom of its first site has, on average.", "With the same couplings, quantum spins S would have mean-field and Curie–Weiss temperatures (S + 1)/S times as large as these classical ones.", "An element's sites are numbered as they come in the structure.", "The remaining notes are on the crystal's structure and ground state.", "In our tests on oxides of divalent Mn or Ni, the gap in r²SCAN with a U was mostly too narrow, by up to 1.8 eV.", "r²SCAN+U can choose the wrong magnetic order, or give one to a crystal that really has none."], "caution": "Some of these results are doubtful; see the notes after them.", "values": {"curie_temperature_K": null, "mean_field_temperature_K": null, "curie_weiss_temperature_K": -339, "model_keeps_the_order": false, "magnon_bandwidth_meV": null, "mean_spins_with_what_they_induce_μB": {"Mn1": 4.95, "Mn2": 4.95}, "chief_couplings": [{"pair": "Mn1–Mn1", "distance_Å": 3.08, "neighbours": 2, "spins": "parallel", "J_meV": -15.9}, {"pair": "Mn1–Mn2", "distance_Å": 3.57, "neighbours": 2, "spins": "opposed", "J_meV": -8.4}, {"pair": "Mn1–Mn2", "distance_Å": 3.59, "neighbours": 2, "spins": "opposed", "J_meV": -9.4}, {"pair": "Mn1–Mn2", "distance_Å": 3.64, "neighbours": 2, "spins": "opposed", "J_meV": -10.2}, {"pair": "Mn2–Mn2", "distance_Å": 3.75, "neighbours": 2, "spins": "parallel", "J_meV": -2.4}, {"pair": "Mn2–Mn2", "distance_Å": 3.77, "neighbours": 2, "spins": "parallel", "J_meV": -3.0}]}, "structure": {"cell": {"a": 6.169, "c": 8.588}, "sites": [["Mn", "4a", 0, 0.2527, 0], ["Mn", "4c", 0.2512, 0.2512, 0.625], ["Ti", "4b", 0.5, 0.245, 0], ["O", "8d", 0.0354, 0.2716, 0.2538], ["O", "8d", 0.2702, 0.4845, 0.0209]], "relaxed_in": "r²SCAN+U (U = 1.7 eV on Mn and 1.4 eV on Ti)", "starting_structure": "a calculated one from the Materials Project"}, "ground_state": {"method": "r²SCAN+U", "program": "dft", "energy_above_hull_meV_per_atom": 0, "magnetic_order": "ferrimagnetic"}, "notes_on_the_results": {"notes": ["In this calculation it is an insulator.", "All of one atom's couplings add up to: Mn1 +27.8, Mn2 +44.3 meV. In such a sum each counts as positive where it favours this order. The model fades them out between 7 and 14 Å, and each sum is of the faded ones, though the chief couplings are given whole. In the model, parallel spins lie 62 meV per spin above this order, with the structure held.", "Cooled in UppASD, the model ends in a spiral or canted state, 3.0 meV per spin below this order. That gain is 14.1% of the cooled state's energy. In that state the Mn1–Mn1 pairs at 3.08 Å that are parallel in this order have a mean cosine of −0.55, and the Mn1–Mn2 pairs at 3.64 Å that are opposed in this order have a mean cosine of −0.48.", "In a classical Monte Carlo (UppASD) the cooled state orders at 85 K, against 172 K in mean field. Since that state isn't the collinear order that was calculated, neither of its temperatures is given as a value. Couplings from small turns may not hold so far from the calculated order, so they suggest only that turning some spins would lower it.", "The response is on a k-mesh of 64 points, with a smearing of 0.05 eV.", "For Cr, Mn, Fe and Ni, r²SCAN's couplings are usually too strong (judging by Alaei et al., arXiv:2504.15764). Classical spins order too low, which partly hides that in the temperature."]}, "run_times": {"this_property": ["r²SCAN single point (28 atoms, 54 k-points, spin-polarised, light settings): 45 s on 4 vCPUs (AMD EPYC).", "r²SCAN single point with exchange couplings (28 atoms, 64 k-points, spin-polarised): 8.8 min on 16 vCPUs (Intel Xeon).", "UppASD, classical Heisenberg Monte Carlo temperature scan with the model's ground state (8 spins and 1,120 couplings per cell, supercells of some thousands of spins): 2.9 min on 2 vCPUs (AMD EPYC).", "Together these used 2.5 vCPU-hours."]}}